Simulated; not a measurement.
{"material": "NiSb with Au on 2 of 10 Ni sites and Al on 4 of 10 Sb sites", "family": "alloyed compounds of solder joints and wire bonds", "design": {"compound": "NiSb", "pad_additive": "Au", "pad_percent": 20, "solder_additive": "Al", "solder_percent": 40}, "formula": "Ni4AuSb3Al2", "started_from": "a measured structure of the plain compound (Acta Chemica Scandinavica 23, 2621, 1969; Crystallography Open Database 1538728)", "space_group_of_that_start": "P6_3/mmc", "method": "r²SCAN, at 0 K, with the cell and atoms relaxed and without spin–orbit coupling", "check_against_measurements": {"summary": "For plain compounds the change of volume passed its check against diffraction, where differences between two missed by 1.6 percentage points (root mean square, 106 crystals), or 2.1 for those of Fe and Co (19). So did an additive's effect on it in alloys without Fe or Co, missing by 0.8 in 10 series. The heat was compared with calorimetry on 52 crystals, and on 11 additions, whose effects it missed by 3.7 kJ for each mole of atoms, against a bar of 2.5, and the energy above rivals is unchecked.", "properties": {"change of volume": {"bar": "missed, with an error in an additive's effect of 1.01 percentage points in alloys with Fe or Co, the only ones that missed, against a bar of 1 and 1.7 for predicting no change", "least_change_taken_as_resolved": "2.2 percentage points"}, "heat of reaction": {"bar": "missed, with an error in a change of 11 kJ for each mole of atoms, against a bar of 8 and 27 for predicting no change", "least_change_taken_as_resolved": "11.1 kJ/mol of atoms"}}}, "warnings": "The compound is in the lowest of the ordered structures that were tried, which isn't always the one that is known, and it may form only when hot or under pressure. Most measured compounds of Cu, Ni, Fe and Co give out more heat than is calculated, so a positive heat needn't mean that one doesn't form. The rivals are the elements and a list of binary compounds, calculated in the same way, with no solid solutions or ternary compounds. Phonons aren't tested.", "volume_change_on_forming_from_the_solid_elements_percent": -10.28, "heat_of_formation_kJ_per_mole_of_atoms": -27.83, "energy_above_its_rivals_kJ_per_mole_of_atoms": 9.18, "rivals_lowest_mixture_by_shares_of_the_atoms": {"Au4Al": 0.125, "NiAl": 0.35, "NiSb": 0.3, "NiSb2": 0.225}, "largest_move_of_an_atom_on_relaxing_angstrom": 0.28, "largest_strain_of_the_cells_shape_percent": 0.9, "passes_the_test_of_stability": false, "test_of_stability": "On relaxing, no atom moves by over 0.6 Å and the cell's shape strains by at most 12%. The crystal also lies at most 5 kJ for each mole of atoms above its rivals, or, if the compound without additives already lies above its own rivals, at most 5 kJ more than that.", "volume_cubic_angstrom_per_atom": 16.708, "density_g_per_cm3": 8.458, "structure_before_relaxing": {"cell_angstrom": [[6.4052, 0.0, 0.0], [0.0, 6.7472, 0.0], [-0.4823, -3.3736, 7.7306]], "symbols": ["Au", "Ni", "Al", "Sb", "Au", "Ni", "Sb", "Al", "Ni", "Ni", "Al", "Sb", "Ni", "Ni", "Sb", "Al", "Ni", "Ni", "Sb", "Sb"], "fractional_positions": [[0.6, 0.3, 0.6], [0.3, 0.4, 0.8], [0.25, 0.08333, 0.5], [0.95, 0.51667, 0.7], [0.4, 0.7, 0.4], [0.1, 0.8, 0.6], [0.05, 0.48333, 0.3], [0.75, 0.91667, 0.5], [0.8, 0.9, 0.8], [0.5, 0.0, 0.0], [0.45, 0.68333, 0.7], [0.15, 0.11667, 0.9], [0.2, 0.1, 0.2], [0.9, 0.2, 0.4], [0.85, 0.88333, 0.1], [0.55, 0.31667, 0.3], [0.0, 0.5, 0.0], [0.7, 0.6, 0.2], [0.65, 0.28333, 0.9], [0.35, 0.71667, 0.1]]}, "structure_after_relaxing": {"cell_angstrom": [[6.3991, 0.0216, 0.0411], [0.0225, 6.7259, -0.0148], [-0.4433, -3.3814, 7.7688]], "symbols": ["Au", "Ni", "Al", "Sb", "Au", "Ni", "Sb", "Al", "Ni", "Ni", "Al", "Sb", "Ni", "Ni", "Sb", "Al", "Ni", "Ni", "Sb", "Sb"], "fractional_positions": [[0.57084, 0.28309, 0.57162], [0.30307, 0.41122, 0.80462], [0.21641, 0.09009, 0.50506], [0.96572, 0.51652, 0.69377], [0.42916, 0.71691, 0.42838], [0.10014, 0.80891, 0.60181], [0.03428, 0.48348, 0.30623], [0.78359, 0.90991, 0.49494], [0.79883, 0.89154, 0.7965], [0.5, -0.0, -0.0], [0.44672, 0.69789, 0.7209], [0.15776, 0.11232, 0.892], [0.20117, 0.10846, 0.2035], [0.89986, 0.19109, 0.39819], [0.84224, 0.88768, 0.108], [0.55328, 0.30211, 0.2791], [0.0, 0.5, -0.0], [0.69693, 0.58878, 0.19538], [0.6499, 0.27429, 0.90222], [0.3501, 0.72571, 0.09778]]}, "additives_sites": "One ordered arrangement, the lowest that the learned potential PET-MAD found on relaxing candidates. It also gave the starting volume.", "run_times": ["search of arrangements with the learned potential PET-MAD (20 atoms): 106 s on 16 vCPUs (AMD EPYC).", "r²SCAN relaxation of the cell, 2 runs (20 atoms): 575 to 680 s each on 16 vCPUs (AMD EPYC).", "r²SCAN bands in the DFT code (20 atoms): 90 s on 16 vCPUs (Intel Xeon)."]}